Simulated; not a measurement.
{"formula": "RuVCl6", "space_group": "P31m", "property": "magnetic ground state among collinear orders", "method": {"name": "r²SCAN+U+rVV10 (U = 1 eV on V)", "program": "dft", "known_error": "On oxides and halides with a U in our tests, it told rightly whether a magnet has a net moment or is an antiferromagnet in 158 of 184, missed measured ordered moments by 0.3 μB on average, and gave an order to 10 of 11 that really have none. Its competing phases and elements may have used any of our builds. Put on one zero, their energies agreed within 0.13 meV per atom in nine of ten, but about one magnetic run in fifty ended in another state."}, "notes": ["The moments are spins alone, and a site's is that within a sphere whose radius is about 0.4 of its atom's shortest bond. That holds only a third to three quarters of a 4d or 5d ion's spin.", "A label such as Cl1 counts that element's sites, in the structure's order."], "caution": "Some of these results are doubtful; see the notes after them.", "values": {"magnetic_order": "ferrimagnetic", "kind_of_order_is_decided_in_this_method": false, "net_moment_μB_per_formula_unit": 1.0, "magnetisation_T": 0.063, "site_moments_μB": {"Ru": -0.76, "V": 1.81, "Cl1": [0.0, -0.04], "Cl2": [-0.01, -0.04]}, "list_of_orders": [{"order": "spins opposed in all of the Ru–V pairs at 2.81 Å, all at 2.96 Å, half of the Ru–Ru pairs at 6.08 Å and all at 6.12 Å", "energy_meV_per_magnetic_atom": -0.2}, {"order": "the ground state's order (spins opposed in all of the Ru–V pairs at 2.81 Å, all at 2.96 Å, none of the Ru–Ru pairs at 6.08 Å and none at 6.12 Å)", "energy_meV_per_magnetic_atom": 0}, {"order": "spins opposed in all of the Ru–V pairs at 2.81 Å, all at 2.96 Å, half of the Ru–Ru pairs at 6.08 Å and none at 6.12 Å", "energy_meV_per_magnetic_atom": 0.4}]}, "structure": {"cell": {"a": 6.096, "c": 5.779}, "sites": [["Ru", "1a", 0, 0, 0], ["V", "1a", 0, 0, 0.4863], ["Cl", "3c", 0.3056, 0, 0.7496], ["Cl", "3c", 0.6883, 0, 0.2403]], "relaxed_in": "r²SCAN+U+rVV10 (U = 1 eV on V)", "starting_structure": "a guess, made by putting other elements into another crystal's structure, and relaxing or resizing it with learned potentials"}, "ground_state": {"method": "r²SCAN+U+rVV10", "program": "dft", "energy_above_hull_meV_per_atom": 13}, "notes_on_the_results": {"notes": ["By their coarse meshes of k-points, the list's energies can be several meV off.", "The magnetic order is undecided, since the lowest states are too close to rank with confidence. One of them has opposed spins and no net moment, and the values are for another. Spins are opposed in all of the Ru–V pairs at 2.81 Å and in all at 2.97 Å.", "No state is clearly lower than this one, of those found from 19 collinear starts. The list's distances and energies, per Ru or V atom, are from rougher runs with fewer k-points, on the structure relaxed from parallel spins. With the two compared states relaxed and with the full k-points, the lowest of them lies 0.2 meV per Ru or V atom below this state, which is too little to count. Some spins of a parallel start turned over by themselves, so there is no relaxed parallel state to compare with. The gap depends on the order: in r²SCAN+U+rVV10 and on the same k-points, another state, with opposed spins and no net moment, has a gap that is 0.19 eV wider. The list leaves out further states, from +0.8 up.", "In its magnetic order, a distortion strains the crystal by up to 0.4% and shifts atoms by up to 0.03 Å, which is averaged out in the structure that is given. Before that averaging, Ru has 6 Cl (2 at 2.34, 2 at 2.35 and 2 at 2.38 Å).", "The electrons with a U may settle in several states, and this is the lowest that a search found in this cell. A run that starts from free atoms' orbitals, with high parallel spins, ends instead in a metal. That lies 6 meV per atom above the lowest state that a search of the orbitals finds, with both on a starting guess that a learned potential had relaxed and DFT hadn't.", "The crystal has moments on Ru, which has no U, and in our tests on such compounds so narrow a gap in r²SCAN+U+rVV10 was typically a seventh of HSE06's.", "The ground state leaves out spin–orbit coupling, which is strong on Ru, and can change or remove the moments, and with them the order and any gap."]}}